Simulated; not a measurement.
{"formula": "ZrNbGe2Sb2", "space_group": "P4mm", "property": "Bader charges", "method": {"name": "r²SCAN, with Bader's analysis of the density", "program": "our DFT code", "known_error": "In our tests on over 100 crystals, our DFT code's and VASP's mean charges of an element differed by 0.01 e in the median, and by about 0.3 e at most, in perchlorates, where our DFT code's match a calculation with all the electrons."}, "notes": ["Sites are numbered by element in the order of the structure's list, and are given only where an element's atoms differ by 0.05 e or more.", "A Bader charge is not an oxidation state: in a salt it's usually smaller, and in an alloy it also counts how the atoms share the space.", "Our own script averages the atoms' charges, and gives any maximum of the density on a bond between two like atoms of a non-metal or metalloid to those atoms.", "Electrons between the atoms, as in an electride, count as an atom's unless the density has a maximum there.", "The values leave out spin–orbit coupling."], "structure": {"cell": {"a": 3.773, "c": 8.486}, "sites": [["Zr", "1a", 0, 0, 0], ["Nb", "1b", 0.5, 0.5, 0.4945], ["Ge", "2c", 0.5, 0, 0.2548], ["Sb", "1a", 0, 0, 0.6306], ["Sb", "1b", 0.5, 0.5, 0.853]], "relaxed_in": "r²SCAN", "starting_structure": "a calculated one from the Open Quantum Materials Database"}, "values": {"mean_charges_e": {"Zr": 1.44, "Nb": 1.0, "Ge": -0.54, "Sb": -0.69}, "charges_of_unlike_sites_e": {"Sb1": -0.56, "Sb2": -0.81}, "mean_basin_volumes_Å3": {"Zr": 14.7, "Nb": 15.5, "Ge": 19.3, "Sb": 26.1}}, "ground_state": {"method": "r²SCAN", "program": "our DFT code", "energy_above_hull_meV_per_atom": 4, "magnetic_order": "none"}, "run_times": {"this_property": ["Our DFT code, r²SCAN single point with Bader charges (6 atoms, 648 k-points): 21 s on 4 vCPUs (AMD EPYC)."]}}